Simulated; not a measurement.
{"step": "Al(CH3CH(CH2)CH3)Cl2* → AlCl2* + CH3CH(CH2)CH3*", "abbreviations": {"CH3CH(CH2)CH3": "isobutyl, C4H9"}, "face": "Al₃Sc(111)", "about": "Part of a network of reactions for the thermal atomic layer deposition of Al3Sc on itself. The slab was cut from the crystal at rev-vdW-DF2's lattice (a = 4.094 Å), and is 7.3 Å thick, with its lowest 50% of atoms held and Al and Sc outermost. In rev-vdW-DF2 it had the lowest surface energy of 9 endings of 5 low-index faces that aren't polar, each in its smallest cell, at chemical potentials midway between those of the film's equilibria with its two neighbouring solids. In rev-vdW-DF2's tests of this slab with Cl, CO and an adatom, a finer k-mesh than the energies' moved an energy of adsorption by up to 0.03 eV (2.3%), a wider cell (where the site was the same) by 0.04 eV (2.8%), and more held layers by 0.11 eV (7.6%), where the percentages are of those energies' mean size.", "method": "Plane-wave PAW DFT in our DFT code. rev-vdW-DF2 made the structures and vibrations, from starts that learned potentials proposed, and r²SCAN+rVV10, optB88-vdW and RPBE are single points on those structures. optB88-vdW is close kin to rev-vdW-DF2, so their agreement shows little, and RPBE has no dispersion, so it binds large fragments too weakly. A star marks what is adsorbed. Each fragment is alone in its cell on a clean face, where a film that grows is crowded and rough. Energies are electronic, with no zero-point energy unless they say so. The slab is Al48Sc16, with its lowest 32 atoms held, in a cell of 1.16 nm² by 27.5 Å, with a dipole correction. Its k-mesh is 2×2 shifted for structures and 3×3 shifted for energies, which are extrapolated from a Gaussian smearing of 0.2 eV. Each energy had a search for lower electronic states. rev-vdW-DF2's also tested for a magnet, and the other methods have spin only where it found one. Wavenumbers are with the slab held still, so by the reduced mass the stretch of a bond to one of its atoms is too low, by up to about half where that atom is much the lighter. Reactants and products are each at their lowest found, and apart, from runs that aren't among those timed here. Free molecules and solids were relaxed in rev-vdW-DF2 too, in cells and meshes of their own, and each method has one cutoff for them and the slab. Atoms count as bonded within 1.22 times the sum of their covalent radii plus 0.1 Å, and hollows of different stacking aren't told apart.", "search": "The learned potential PET-MAD began 18 scans and 40 guesses with the bonds half made, and refined the lowest, which it also tried at 24 other places. Another learned potential climbed from 32 copies of the lowest tops. DFT tried 4 of the lowest paths, and a lower one may exist. Moves between sites and conformers are taken to be faster than the step. One calculator jumped between all these structures, which is the likely cause of any warning on its trajectory's energy.", "known_errors": ["Against 15 barriers of small molecules on Ru, Rh, Ir and NiAl, derived from measurements (three are those of functionals that match molecular beams, one of them RPBE), the mean absolute error was 0.41 eV (46% of the mean size) in rev-vdW-DF2, 0.50 (55%) in r²SCAN+rVV10, 0.35 (39%) in optB88-vdW and 0.16 (18%) in RPBE. On average rev-vdW-DF2 put the 7 from the gas 0.56 eV (77%) too low, the 5 splittings on the surface 0.29 eV (31%) too low and the 3 recombinations 0.28 eV (22%) too high. In rev-vdW-DF2, 29 differences between them of over 0.2 eV (0.87 on average) were 58% off, and 86% had the right sign. So rev-vdW-DF2 missed our pass mark (0.2 eV and 25%, with differences under 50% off and 85% right in sign). RPBE met it. Trends between faces are barely tested. No measured case had a halogen, a precursor or a large ligand, or was on Mo or a silicide.", "In all 26 whole reactions that were checked against tabulated enthalpies (of metal halides, carbonyls and RuO₄), all four methods put the way from the gaseous precursor to the film too far uphill, by a mean 1.6 to 1.9 eV a molecule (47% to 57% of the mean size). Their spread doesn't show this error, and how it's shared among the steps is unknown.", "A random 162 steps were searched again on PET-MAD alone, about three times as hard and from another seed. In rev-vdW-DF2 its top was over 0.1 eV lower (about 14% of a typical barrier) in 24, and that much higher in 11. Only 10 of the lower ones were converged saddles that lead to the products, and those were at most 0.5 eV lower.", "As a test of the program alone, VASP made r²SCAN+rVV10 single points on the same structures for 1099 steps of smaller fragments without spin. Its barriers differed from our DFT code's by a mean 0.004 eV (0.6% of their mean size), and by at most 0.03."], "outcome": "The top is a saddle that was converged on DFT's forces, with a negative curvature along its mode. DFT relaxations from its two sides gave the structures before and after it. Those could stop at 0.05 eV/Å, so either may be a shelf and no true minimum.", "top_above_the_reactants_eV": {"rev-vdW-DF2": 0.9, "r²SCAN+rVV10": 0.92, "optB88-vdW": 0.9, "RPBE": 0.91, "range": "0.02 eV, 2% of their mean size (0.02 eV without RPBE)"}, "top_above_the_free_molecule_eV": {"rev-vdW-DF2": -1.02, "r²SCAN+rVV10": -1.05, "optB88-vdW": -1.08, "RPBE": 0.3, "range": "1.38 eV, 160% of their mean size (0.06 eV without RPBE)", "signs": "differ, but only by RPBE's"}, "reaction_energy_eV": {"rev-vdW-DF2": 0.28, "r²SCAN+rVV10": 0.23, "optB88-vdW": 0.33, "RPBE": 0.23, "range": "0.10 eV, 37% of their mean size (0.10 eV without RPBE)", "signs": "agree"}, "rates": {"about": "By transition-state theory, at kT/h over the highest in free energy of the top and the two sides, with no tunnelling, diffusion or count of equivalent paths. Where two fragments meet, a constant is per site, and is to be multiplied by both coverages. The adsorbate's atoms vibrate harmonically on a rigid slab, with imaginary modes and those under 50 cm⁻¹ raised to that, which understates the entropy of what is loosely bound.", "°C": [200, 300, 400], "forward": {"rev-vdW-DF2_zero_point_change_to_the_top_eV": -0.03, "rev-vdW-DF2_prefactor_over_the_top_at_300_°C_per_s": "3.8e+12", "log10_rate_constant_per_s": {"rev-vdW-DF2": [3.2, 4.9, 6.0], "r²SCAN+rVV10": [3.0, 4.7, 5.9], "optB88-vdW": [3.3, 4.9, 6.1], "RPBE": [3.2, 4.8, 6.0], "range": [0.3, 0.2, 0.2], "range_without_RPBE": [0.3, 0.2, 0.2]}}, "backward": {"rev-vdW-DF2_zero_point_change_to_the_top_eV": -0.02, "rev-vdW-DF2_prefactor_over_the_top_at_300_°C_per_s": "2.3e+12", "log10_rate_constant_per_s": {"rev-vdW-DF2": [5.9, 7.1, 7.9], "r²SCAN+rVV10": [5.2, 6.4, 7.3], "optB88-vdW": [6.6, 7.6, 8.3], "RPBE": [5.3, 6.6, 7.4], "range": [1.4, 1.2, 1.0], "range_without_RPBE": [1.4, 1.2, 1.0]}}, "from_the_gas": {"about": "Of an ideal gas that is trapped at every collision, and then either leaves or takes this step, on 15 sites a nm².", "collisions_per_site_and_s_at_10_Pa": [6500.0, 5900.0, 5400.0], "log10_chance_per_collision": {"rev-vdW-DF2": [0.0, 0.0, 0.0], "r²SCAN+rVV10": [0.0, 0.0, 0.0], "optB88-vdW": [0.0, 0.0, 0.0], "RPBE": [-8.8, -8.1, -7.6], "range": [8.8, 8.1, 7.6], "range_without_RPBE": [0.0, 0.0, 0.0]}}}, "in_rev-vdW-DF2": {"apart": {"Al(CH3CH(CH2)CH3)Cl2*": "Al to 2 Al and 1 Sc; Cl to 1 Al and 1 Sc; Cl to 1 Sc", "AlCl2*": "Al to 2 Al and 1 Sc; Cl to 1 Sc", "CH3CH(CH2)CH3*": "C to 1 Al and 1 Sc; C to 1 Sc; H to 1 Sc"}, "along_the_path": {"before": {"eV_against_the_top_on_the_structures_mesh": -0.8, "parting_Al1–C2_Å": 1.98, "bonded": "Al to 2 Al and 1 Sc; Cl to 1 Al; Cl to 1 Sc"}, "top": {"eV_against_the_top_on_the_structures_mesh": 0.0, "parting_Al1–C2_Å": 2.87, "bonded": "Al to 2 Al and 1 Sc; C to 1 Al; H to 1 Sc; Cl to 1 Sc"}, "after": {"eV_against_the_top_on_the_structures_mesh": -0.66, "parting_Al1–C2_Å": 4.63, "bonded": "Al to 2 Al and 1 Sc; C to 1 Al and 1 Sc; C to 1 Sc; H to 1 Sc; Cl to 1 Sc"}}, "at_the_top": {"bonds_to_the_slab_Å": {"Al1–Al(s)": [2.57, 3.0], "Al1–Sc(s)": [2.9], "C2–Al(s)": [2.1], "H6–Sc(s)": [2.22], "Cl16–Sc(s)": [2.73]}, "own_bonds_Å": {"C2–C5": 1.54, "C5–C7": 1.53, "C5–C11": 1.53, "Al1–Cl15": 2.12, "Al1–Cl16": 2.21}, "bader_charge_e": -1.32, "bader_charges_e": {"Al1": 1.04, "C2": -0.63, "C5": 0.09, "C7": 0.02, "C11": 0.02, "Cl15": -0.81, "Cl16": -0.82}, "work_function_eV": {"clean": 4.43, "with_it": 4.53}, "d_band_centre_of_the_bonded_atoms_when_clean_eV": 1.95, "largest_move_of_a_slab_atom_Å": 0.3, "wavenumbers_cm-1": "119i 38 50 54 65 77 91 103 134 139 145 195 237 252 301 357 391 393 513 523 543 804 863 929 940 998 1033 1119 1152 1173 1231 1266 1345 1348 1368 1423 1430 1441 1448 2691 2836 2892 2923 2926 2987 2996 2999 3007", "structure_Å": "Al1 0.00 0.00 2.12; C2 0.37 -2.84 2.34; H3 1.43 -3.16 2.41; H4 0.31 -2.04 3.11; C5 -0.57 -3.96 2.83; H6 -0.91 -4.62 1.99; C7 -1.85 -3.40 3.46; H8 -1.60 -2.85 4.38; H9 -2.36 -2.70 2.79; H10 -2.55 -4.21 3.71; C11 0.15 -4.90 3.80; H12 0.49 -4.35 4.68; H13 -0.52 -5.71 4.13; H14 1.03 -5.36 3.32; Cl15 -1.21 0.31 3.83; Cl16 2.15 0.18 2.61; Sc(s) 1.85 0.21 -0.11; Al(s) -1.11 0.15 -0.20; Al(s) 0.38 -2.35 0.30; Sc(s) -1.07 -4.84 -0.21"}}, "notes": ["No barrier was sought between the gas and its adsorbed state."], "run_times": ["a search for a fragment's poses with the learned potential PET-MAD (80 atoms): 604 s on 16 vCPUs (AMD EPYC).", "a search for a step's saddles with the learned potential PET-MAD (80 atoms): 1,258 s on 16 vCPUs (Intel Xeon).", "rev-vdW-DF2 search for a saddle and its ends in our DFT code, with the learned potential PET-MAD choosing the steps, 2 runs (80 atoms): 353 to 2,083 s each on 16 vCPUs (AMD EPYC, Intel Xeon).", "rev-vdW-DF2 relaxation of a slab in our DFT code (64 atoms): 17 s on 16 vCPUs (AMD EPYC).", "rev-vdW-DF2 single point on a slab in our DFT code, with a search for lower electronic states, 3 runs (64 to 80 atoms): 16 to 195 s each on 16 vCPUs (AMD EPYC).", "r²SCAN+rVV10 single point on a slab in our DFT code, with a search for lower electronic states, 2 runs (64 to 80 atoms): 79 to 87 s each on 16 vCPUs (AMD EPYC).", "optB88-vdW single point on a slab in our DFT code, with a search for lower electronic states, 2 runs (64 to 80 atoms): 23 to 50 s each on 16 vCPUs (AMD EPYC).", "RPBE single point on a slab in our DFT code, with a search for lower electronic states, 2 runs (64 to 80 atoms): 19 to 25 s each on 16 vCPUs (AMD EPYC).", "searches for saddles and their ends with a learned potential, and not DFT (80 atoms): 33 s on one shared H100.", "rev-vdW-DF2 force constants of an adsorbate by finite differences in our DFT code, 3 runs (80 atoms): 578 to 662 s each on 16 vCPUs (Intel Xeon)."]}